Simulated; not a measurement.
{"formula": "BaNiSb2", "space_group": "Fmm2", "property": "orbital make-up of the electronic states", "method": {"name": "r²SCAN+rVV10, with Löwdin's projections of the states", "program": "our DFT code", "known_error": "In our tests on 61 crystals, our DFT code and VASP agreed within 0.05 eV on a centre and 1 point on a share nine times in ten, but another choice of orbitals often changes a share by 10 to 60% of itself, and typically moves a centre by 0.1 eV, or by 0.3 for an early metal's d and 0.7 for a metal's p."}, "notes": ["Our DFT code projects the states on free atoms' orbitals, made orthogonal by Löwdin's method, and our own script averages over energy, so counts and shares are approximate.", "A shell's centre is the mean energy of the middle 80% of its filled states, over all its element's atoms, and its marks are the means around their 10% and 90% points. Its count includes its share of the bonds, so a formally empty shell has one too.", "Energies are from the Fermi level, and states are counted down to −12 eV, or −17 for Ba 5p, Sb 5s and Sb 5p. A shell may have gaps between its marks, so its centre is a mean and needn't be a level. Weight in a distant band can pull a mark far out, and the centre too.", "Densities of states are of both spins, and are converged to about 5%, except beside narrow peaks and in dips. Those at the Fermi level are averaged over about 0.1 eV, so beside a steep edge they take in its tail.", "The rest of the states lies in shells that aren't named, such as most elements' outer s, or in no orbital, as between the atoms. Most metals' empty p shells aren't projected on, so their neighbours' counts and shares take in part of that weight.", "The empty d shell of Ba is projected on for the shares, and not for the counts.", "The d shell of Ba is wide enough to take in part of the neighbours' states, so its weight at the Fermi level can be too high.", "These states are calculated without spin–orbit coupling, which would split Ba 5p and Sb 5p."], "caution": "The crystal's structure or ground state is in some doubt; see the notes after the results.", "structure": {"cell": {"a": 6.353, "b": 22.624, "c": 6.262}, "sites": [["Ba", "8c", 0, 0.1229, 0], ["Ni", "8b", 0.25, 0.25, 0.2495], ["Sb", "8c", 0, 0.1985, 0.4993], ["Sb", "8d", 0.2263, 0, 0.268]], "relaxed_in": "r²SCAN+rVV10", "starting_structure": "a calculated one from the Alexandria database"}, "values": {"filled_shells": {"Ba 5p": {"electrons_per_atom": 6.0, "centre_eV": -13.52, "lower_mark_eV": -13.7, "upper_mark_eV": -12.9}, "Ni 3d": {"electrons_per_atom": 9.0, "centre_eV": -1.84, "lower_mark_eV": -3.2, "upper_mark_eV": -0.8}, "Sb 5s": {"electrons_per_atom": 1.7, "centre_eV": -9.29, "lower_mark_eV": -10.8, "upper_mark_eV": -5.3}, "Sb 5p": {"electrons_per_atom": 3.9, "centre_eV": -2.64, "lower_mark_eV": -5.5, "upper_mark_eV": -0.6}}, "states_at_the_fermi_level_per_eV_per_atom": 0.57, "mean_states_per_eV_per_atom_in_ranges_from_the_fermi_level": {"−1.5 to 0 eV": 0.92, "−0.3 to 0 eV": 0.65, "0 to 0.3 eV": 0.51, "0 to 1.5 eV": 0.41}, "shares_at_the_fermi_level_percent": {"Sb 5p": 37, "Ni 3d": 36, "Ba 5d": 21, "Sb 5s": 1, "the rest": 5}, "states_at_the_fermi_level_per_eV_per_atom_of_its_element": {"Ba 5d": 0.47, "Ni 3d": 0.81, "Sb 5s": 0.013, "Sb 5p": 0.42}}, "ground_state": {"method": "r²SCAN+rVV10", "program": "our DFT code", "energy_above_hull_meV_per_atom": 70, "magnetic_order": "none"}, "notes_on_the_results": {"notes": ["Within 1.5 eV of the Fermi level the density of states, per eV and atom and averaged over about 0.1 eV, is highest (2.23) at the lower end of that range. Within 1.5 eV of the Fermi level it is lowest (0.22) at the upper end of that range.", "The remaining notes are on the crystal's structure and ground state.", "Another structure of this formula, one built by analogy with a form of BaPdSb₂, in space group Cmcm, lies 62 meV per atom below the crystal."]}, "run_times": {"this_property": ["Our DFT code, r²SCAN+rVV10 single point with density of states, 2 runs (8 atoms, 8×8×8 k-mesh, 15×15×15 k-mesh for the density of states): 2.4 to 2.5 min each on 16 vCPUs (Intel Xeon).", "Of these, the runs added for the analysis of the shells (methods run: r²SCAN+rVV10) used 39 vCPU-minutes.", "Of these, the runs added for the analysis of the Fermi level (methods run: r²SCAN+rVV10) used 38 vCPU-minutes.", "A calculation may also rest on runs that weren't added for it."]}}